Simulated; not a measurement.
{"formula": "La4NiGe3", "space_group": "Pmm2", "property": "magnetic ground state among collinear orders", "method": {"name": "r²SCAN", "program": "dft", "known_error": "On metals with no moment on V to Ni or in an f shell in our tests, it told rightly whether a magnet has a net moment or is an antiferromagnet in 4 of 7, gave moments to 7 of 18 that have no magnetic order, and made weak magnets' moments several times too large. Its competing phases and elements may have used any of our builds. Put on one zero, their energies agreed within 0.13 meV per atom in nine of ten, but about one magnetic run in fifty ended in another state."}, "notes": ["The moments are spins alone, and a site's is that within a sphere whose radius is about 0.4 of its atom's shortest bond.", "A label such as La1 counts that element's sites, in the structure's order."], "caution": "Some of these results are doubtful; see the notes after them.", "structure": {"cell": {"a": 4.195, "b": 4.447, "c": 11.256}, "sites": [["La", "1a", 0, 0, 0], ["La", "1b", 0, 0.5, 0.4866], ["La", "1c", 0.5, 0, 0.7107], ["La", "1d", 0.5, 0.5, 0.2181], ["Ni", "1a", 0, 0, 0.2947], ["Ge", "1b", 0, 0.5, 0.7781], ["Ge", "1c", 0.5, 0, 0.4139], ["Ge", "1d", 0.5, 0.5, 0.9297]], "relaxed_in": "r²SCAN", "starting_structure": "a calculated one from the Alexandria database"}, "values": {"magnetic_order": "antiferromagnetic", "kind_of_order_is_decided_in_this_method": false, "net_moment_μB_per_formula_unit": 0.0, "site_moments_μB": {"La1": [0.09, -0.09], "La2": [0.13, -0.13], "La3": [0.15, -0.15], "La4": [0.08, -0.08], "Ni": [0.06, -0.06]}, "list_of_orders": [{"order": "the ground state's order (spins opposed in all of the La3–La3 pairs at 11.26 Å)", "energy_meV_per_magnetic_atom": -1.4}, {"order": "parallel spins", "energy_meV_per_magnetic_atom": 0}, {"order": "parallel spins (0.1 μB on La)", "energy_meV_per_magnetic_atom": 1.5}, {"order": "no moments", "energy_meV_per_magnetic_atom": 13.1}]}, "ground_state": {"method": "r²SCAN", "program": "dft", "energy_above_hull_meV_per_atom": 128}, "notes_on_the_results": {"notes": ["By their coarse meshes of k-points, the list's energies can be several meV off.", "The magnetic order is undecided, since the lowest states are too close to rank with confidence. One of them has a net moment of 1.5 μB per formula unit, and the values are for another. Spins are parallel out to 3.68 Å, and opposed in all of the La1–La3 pairs at 3.87 Å and in none of the La1–La4 pairs at 3.92 Å. DFT often gives a metal weak moments that the real one lacks, so this one's may not be real.", "This is the lowest state found from 11 collinear starts. The list's distances and energies, per La, are from rougher runs with fewer k-points, on the structure relaxed from parallel spins. With the two compared states relaxed and with the full k-points, this state lies 1.6 meV per La below parallel spins."]}}